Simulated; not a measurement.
{"formula": "Li2Mg3PaSe6", "space_group": "C2/m", "property": "orbital make-up of the electronic states", "method": {"name": "r²SCAN, with Löwdin's projections of the states", "program": "our DFT code", "known_error": "In our tests on 61 crystals, our DFT code and VASP agreed within 0.05 eV on a centre and 1 point on a share nine times in ten, but another choice of orbitals often changes a share by 10 to 60% of itself, and typically moves a centre by 0.1 eV, or by 0.3 for an early metal's d and 0.7 for a metal's p."}, "notes": ["Our DFT code projects the states on free atoms' orbitals, made orthogonal by Löwdin's method, and our own script averages over energy, so counts and shares are approximate.", "A shell's centre is the mean energy of the middle 80% of its filled states, over all its element's atoms, and its marks are the means around their 10% and 90% points. Its count includes its share of the bonds, so a formally empty shell has one too.", "Energies are from the valence-band top, and states are counted down to −12 eV, or −17 for Pa 6d and Se 4p. A shell may have gaps between its marks, so its centre is a mean and needn't be a level. Weight in a distant band can pull a mark far out, and the centre too.", "In reality the 5f states of Pa are much changed by spin–orbit coupling and by correlation, which are left out, so their figures are only a rough guide.", "The shares of the highest filled and the lowest empty state are means over any states that are degenerate with them. Those within 0.3 eV can differ, since a flatter band nearby can outweigh that state.", "The rest of the states lies in shells that aren't named, such as most elements' outer s, or in no orbital, as between the atoms. Most metals' empty p shells aren't projected on, so their neighbours' counts and shares take in part of that weight.", "The d shell of Pa is wide enough to take in part of the neighbours' states, so its weight in the filled states can be too high.", "These states are calculated without spin–orbit coupling, which would split Se 4p.", "The remaining notes are on the crystal's structure and ground state.", "Few compounds of Pa have been made, so a missing competing phase is likelier than usual.", "A partly filled 5f shell has several states in r²SCAN, and a calculation can end in one that is up to 0.1 eV per atom above the lowest, with another gap and another ranking of the magnetic orders.", "r²SCAN puts the filled 5f levels of protactinium too high and the empty ones too low, so the real gap may be much wider than r²SCAN's.", "With spin–orbit coupling a gap in r²SCAN is usually too narrow, so it needn't be nearer the real one than the gap without.", "r²SCAN can choose the wrong magnetic order, or give one to a crystal that really has none."], "caution": "The crystal's structure or ground state is in some doubt; see the notes after the results.", "structure": {"cell": {"a": 6.828, "b": 11.817, "c": 6.856, "beta": 109.53}, "sites": [["Li", "4g", 0, 0.1668, 0], ["Mg", "2c", 0, 0, 0.5], ["Mg", "4h", 0, 0.3357, 0.5], ["Pa", "2b", 0, 0.5, 0], ["Se", "4i", 0.2489, 0, 0.2572], ["Se", "8j", 0.2455, 0.168, 0.7378]], "relaxed_in": "r²SCAN", "starting_structure": "a calculated one from the Alexandria database"}, "values": {"filled_shells": {"Pa 6d": {"electrons_per_atom": 2.5, "centre_eV": null, "lower_mark_eV": null, "upper_mark_eV": -2.7}, "Pa 5f": {"electrons_per_atom": 1.9, "centre_eV": -1.1, "lower_mark_eV": -3.3, "upper_mark_eV": 0.0}, "Se 4p": {"electrons_per_atom": 5.1, "centre_eV": -3.28, "lower_mark_eV": -5.0, "upper_mark_eV": -2.0}}, "shares_within_0.3_eV_of_the_valence_band_top_percent": {"Pa 5f": 99}, "shares_within_0.3_eV_of_the_conduction_band_bottom_percent": {"Pa 5f": 82, "Se 4p": 9, "Pa 6d": 1, "the rest": 7}, "shares_of_the_highest_filled_state_percent": {"Pa 5f": 99}, "shares_of_the_lowest_empty_state_percent": {"Pa 5f": 81, "Se 4p": 9, "Pa 6d": 1, "the rest": 9}}, "ground_state": {"method": "r²SCAN", "program": "our DFT code", "energy_above_hull_meV_per_atom": 1, "magnetic_order": "antiferromagnetic", "kind_of_order_is_decided_in_this_method": false}, "notes_on_the_results": {"notes": ["Part of Pa 6d lies far down, among the s bands, which pull its lower mark down to −13.5 eV, and can pull its centre too, which comes out at −5.39 eV, so neither is given as a value.", "The remaining notes are on the crystal's structure and ground state.", "The ground state's moments on protactinium are the spins alone, without the orbital moments that spin–orbit coupling brings. The real moments on protactinium, and their order, may be quite different, or they may vanish.", "The magnetic order is undecided, since the lowest states are too close to rank with confidence.", "The gap depends on the order: in r²SCAN and on the same k-points, another state, with a net moment of 1.0 μB per formula unit, has a gap that is 0.09 eV narrower.", "The ground state's band edges weren't searched for again with spin–orbit coupling, so its gap with that may be too wide."]}, "run_times": {"this_property": ["Our DFT code, r²SCAN single point with density of states (24 atoms, 75 k-points, 500-point k-mesh for the density of states, spin-polarised): 3.9 min on 16 vCPUs (Intel Xeon)."]}}